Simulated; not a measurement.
{"formula": "BaAg3Si", "space_group": "I4mm", "property": "optical response and colour of a metal", "method": {"name": "r²SCAN", "program": "dft", "known_error": "In our tests on 21 metals, its reflectance near 633 nm missed the measured one by 4 percentage points in the median, but by 19 to 28 in copper, TiN and AuAl₂, and in an earlier test by 38 in VN."}, "notes": ["The spectrum is that of independent particles, without local fields or spin–orbit coupling. The free electrons' damping isn't calculated, but taken as 0.1 eV. The transitions between bands are smeared by 0.1 eV, and their lifetimes, which would smooth peaks and dips, are left out.", "A reflectance is a flat surface's at normal incidence, and the colour is that of its mirror reflection in daylight. They and ε are means over polarisations. The film is free-standing and has that mean ε, and the sunlight is AM1.5G. The sphere is far smaller than the wavelength, and a value for a range is a mean over photon energy.", "r²SCAN puts the filled d bands of Ag too high, so any transitions from them begin too low, in a true metal by some tenths of an eV.", "The lowest plasmon is taken as the first energy at which ε₁ rises through zero with an ε₂ under 2, or under 5 if that zero is sharp. The strongest peak of energy loss can lie far higher. Over 8 eV ε₁ often grazes zero, so the plasmon can be many eV wide, and another zero could have counted. Its energy hasn't been tested against measurement."], "caution": "The crystal's structure or ground state is in some doubt; see the notes after the results.", "structure": {"cell": {"a": 4.769, "c": 10.194}, "sites": [["Ba", "2a", 0, 0, 0], ["Ag", "2a", 0, 0, 0.3948], ["Ag", "4b", 0, 0.5, 0.2376], ["Si", "2a", 0, 0, 0.6475]], "relaxed_in": "r²SCAN", "starting_structure": "a calculated one from the Alexandria database"}, "values": {"unscreened_plasma_energy_of_free_electrons_eV": 3.43, "least_unscreened_plasma_energy_over_polarisations_eV": 3.22, "polarisation_of_plasmon_and_onset": "along c", "lowest_plasmon_eV": 10.04, "interband_onset_eV": null, "reflectance_percent": {"450 nm": 59, "550 nm": 54, "633 nm": 56, "650 nm": 55}, "permittivity_at_633_nm": {"ε1": -0.99, "ε2": 22}, "interband_ε2": {"0.5 eV": 11, "0.75 eV": 40, "1 eV": 27, "1.25 eV": 16, "1.5 eV": 18, "2 eV": 20, "3 eV": 7.9, "5 eV": 4.6}, "plasmonic_quality_−ε1/ε2_at_633_nm": 0.05, "colour_CIELAB": {"L*": 79, "a*": 0, "b*": -3, "C*": 3}, "sunlight_absorbed_by_an_opaque_piece_percent": 46, "daylight_through_a_10_nm_film_percent": 24, "width_of_hyperbolic_range_eV": 0.0, "absorption_of_a_small_sphere_in_water_um2_per_um3": {"400 to 700 nm": 20, "700 to 1350 nm": 6.3}, "mean_interband_ε2_from_800_to_2500_nm": 24}, "ground_state": {"method": "r²SCAN", "program": "dft", "energy_above_hull_meV_per_atom": 55, "magnetic_order": "none"}, "notes_on_the_results": {"notes": ["The free electrons' plasma energy is 3.43 eV (3.2 across c and 3.8 along c). The plasmon is given for light polarised along c, where the crystal conducts best. That polarisation's ε₁ first rises through zero at 0.55 eV, but with an ε₂ of 30 that is too damped to count as a plasmon. The lowest zero that is sharp, or has little loss, is the plasmon at 10.04 eV.", "Up to 8 eV, the mean ε₂ of the transitions between bands has local peaks of 40 at 0.8 eV and 23 at 1.8 eV. For light polarised along c, the ε₂ of the transitions between bands is already over 1 at 0.3 eV, the lowest energy that is looked at, so no onset is given. A clear window, in which it stays under 1 just above the plasmon, is looked for only where the plasmon lies under 5 eV.", "At 633 nm, by axis, ε is 0.69 + 21i across c and −4.4 + 22i along c. Depending on the polarisation, it reflects 54% across c and 59% along c, a contrast of 5 points.", "The absorption of a small sphere of it in water has no strong, clear peak between 0.5 and 5 eV, but rises to 74 μm² per μm³ by 5 eV. The sphere's plasmon needs ε₁ near −3.5 and a small ε₂.", "From 4.35 eV to 5.47 eV, ε₁ is negative for one polarisation and positive for another, and that is the widest of several such stretches. But to count as hyperbolic it has to be larger in size than ε₂ in both, and no such range is 0.05 eV wide. Within that stretch it comes nearest at 4.92 eV, where ε is −0.71 + 4.8i across c and 1.0 + 4.5i along c.", "The remaining notes are on the crystal's structure and ground state.", "Another structure of this formula, one from OQMD in space group P4/nmm, lies 15 meV per atom below the crystal."]}, "run_times": {"this_property": ["r²SCAN single point with independent-particle optics (5 atoms, 600 k-points, 75 bands, k·p interpolation between the k-points): 40 s on 4 vCPUs (AMD EPYC)."]}}